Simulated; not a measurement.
{"film": "amorphous In–Ga–Zn oxide (In:Ga:Zn = 2:1:3)", "defect": "an oxygen vacancy", "series": "Oxygen vacancies in amorphous In–Ga–Zn oxide (In:Ga:Zn = 2:1:3), from site to site", "method": "Plane-wave PAW DFT in our DFT code, at the one k-point (¼, ¼, ¼) and at the film's own fixed lattice. r²SCAN found the structures, with the middle of a smooth cutoff at 330 eV in the searches and then at 540 eV. HSE06, DD-PBE0 and HISS are single points at those structures, at 510 eV. DD-PBE0 has 1/ε∞ = 0.26 of exact exchange, by the film's calculated ε∞, and HISS is a double range-separated hybrid. An even number of electrons was relaxed without spin, and then tested for a lower magnetic state in r²SCAN, but in the hybrids only at saddles with a narrow gap. \"HSE06, relaxed\" is no single point, but has each structure converged again in HSE06. At each charge DFT relaxed starting structures about the site, and for a full shell that stayed there a learned potential proposed more. The lowest form at the site was taken, which needn't be the lowest in the cell. Where hops were searched, it then settled, step by step, into any lower minimum that it reaches with its electrons kept, either over less than 0.2 eV or, if that minimum is no hop away, by a way no higher than its lowest hop. Values are for the settled form unless they say otherwise. A vacancy lies at that O site of the perfect film which is left over when all O are matched to those by the least movement, so it can move while trapped electrons stay on some of the same metals. An ionised one often settles at another site, and its main level then includes that move. Annealing, which wasn't done, would let an ionised one find lower sites and the glass close up further about it, and so raise its levels. A formation energy has the Fermi level at the conduction edge, counts O from ½O₂ and H from ½H₂ at rest, and has Kumagai and Oba's correction for a charge's images. A level (q/q′) is the Fermi level at which those charges tie. Levels are counted from the same method's conduction edge in the perfect cell, with its atoms at rest, so a negative one is in the gap and a positive one in the band. That edge is at Γ, from a 2×2×2 mesh. Electrons that spread over more than a quarter of the atoms are the band's, and give no value. Atoms' shares and charges, lengths and harmonic wavenumbers are r²SCAN's. A free energy adds the ideal gas and three modes for each atom that comes or goes, and no other change in the film's vibrations or edges. To see whether the glass itself had relaxed, each full shell's form was undone, with any missing O put back in the best of up to 25 holes. A form one hop away wasn't, and may include such a gain. It's the end of one of the lowest few hops, and others may end lower. In, Ga and Zn count as bonded to O within 2.65, 2.35 and 2.5 Å, and to H within 2.45, 2.2 and 2.25. A bond to O is broken or made if it passes that by 0.15 Å on both sides. Coordinates are in Å from the O, the vacant site, the H or the middle of two H.", "film's_making": "The film is modelled by 7 cubic, periodic and stoichiometric cells of 162 atoms, with no surface and no hydrogen of their own. A learned potential cooled each from a melt, at 10 K/ps from 1,900 to 700 K, at no pressure. 3 more of this film's cells were dropped for beginning to crystallise. r²SCAN relaxed the cells to zero pressure, though a cube keeps a shear stress of about 1 GPa, and aged them: it put a vacancy (neutral, and +2) or a proton at each O, or a hydride beside each metal atom, relaxed, undid that and relaxed again, and kept any form that was over 0.04 eV lower with no O–O or metal–metal bond. A wider search can still find lower ones. A sputtered or ALD film isn't made so, and its structure may differ.", "known_errors": "At 34 sites r²SCAN's search was repeated with twice the effort and another seed. Of their 60 forms, 49 kept their energy within 0.05 eV. Seven came out lower, by up to 0.4 eV (about 30% of r²SCAN's gap), and four higher, by up to 0.75. Forms in five compositions were relaxed again in cells eight times as large, in r²SCAN at the lower cutoff and with no new search. Some bare vacancies then gave their electrons to the band, and fell by 0.4 to 1.5 eV (30% of r²SCAN's gap or more), so the small cell can hold forms that a film wouldn't. They were all three neutral ones whose filled level lay within 0.3 eV of the conduction edge, three of 13 from there to 0.7, and seven of nine at +1 within 0.6, but none of 13 deeper forms. With electrons kept at the defect, 39 levels moved by 0.05 eV (root mean square; 4% of that gap), and 81 formation energies by 0.06, but 20 others, in which more than five atoms move over 0.5 Å, by 0.18 (15%). At the same structures, 16 r²SCAN levels differed in VASP by 0.04 eV, and 40 formation energies by 0.07 (root mean squares; 3 and 5% of the gap). From each method's conduction edge, 29 levels lay on average 0.57 eV higher in r²SCAN than in the RPA with G₀W₀'s edge, and 0.40 higher in HSE06 (19 and 14% of G₀W₀'s gap). DD-PBE0's and HISS's differed from the RPA's by 2 and 5% of it (root mean squares), though their gaps are 17% wider. Where the ionised vacancy barely stays at its site, how far it settles depends on the search. ", "lab_check": "We found no measured thermodynamic level or formation energy of this defect in an amorphous film, so those and their trends with composition are unchecked. In crystalline ZnO, each method makes the vacancy deep, with no stable +1 charge, as is observed. Its filled level's depth there was 32% (1.0 eV) less than its absorption peak's energy in HSE06, which misses our bar of 0.8 eV, and 9 to 11% less in DD-PBE0 and HISS. With no bar set, 53 neutral vacancies' filled levels in amorphous InGaZnO₄ were compared with the mean optical depths of states in two sorts of transistor, which were put down to vacancies only by comparison with DFT. On average HSE06's were 17 and 31% too shallow, DD-PBE0's 36 and 13% too deep, and HISS's within 15%. HSE06's gap of amorphous InGaZnO₄ is 21% under measured ones, and DD-PBE0's and HISS's are 8 to 9% over.", "cell": {"atoms": "In24 Ga12 Zn36 O90", "side_Å": 12.71, "film's_density_g/cm³": 6.06}, "site": "cell 5, site 106 (In2GaZn), an O that was chosen at random, apart from its cell's others", "that_O_in_the_perfect_film": {"its_metals_(and_how_many_O_each_has)": "Ga at 1.87 Å (5 O), In at 2.14 Å (6 O), Zn at 2.22 Å (5 O), In at 2.25 Å (6 O)", "Bader_charge_e": -1.32, "electron's_potential_energy_over_the_mean_at_O_eV": -0.01, "atoms_within_3.5_Å_xyz": "O 0.00 0.00 0.00; Ga -0.60 0.78 -1.59; In 0.48 -2.07 0.25; Zn -1.99 -0.17 0.99; In 0.92 1.94 0.68; O -2.45 1.13 -0.38; O 0.05 2.51 -1.28; O -1.52 -2.17 1.16; O 1.78 0.74 2.24; O 2.53 -1.55 -0.28; O -1.02 0.12 2.86; O 1.07 0.45 -2.81; Zn 1.98 -1.15 -2.18; O -1.74 -0.06 -2.72; O 0.40 -2.41 -2.12; O 1.29 -1.91 2.26; O 2.61 1.80 -0.77; Ga 0.69 -0.36 3.19; Zn 2.86 -0.84 1.48; O -0.76 2.96 1.53"}, "cell's_gap_eV": {"r²SCAN": 1.19, "HSE06": 2.26, "DD-PBE0": 3.05, "HISS": 3.2, "HSE06, relaxed": 2.31}, "calculated_static_permittivity_in_the_correction": 14.4, "charges": [{"charge": "+2", "starting_structures": "30, of which 3 went to another place or bonding", "has_settled_at_another_O_site": {"its_metals_(and_how_many_O_each_has)": "In at 2.04 Å (4 O), Zn at 2.05 Å (4 O), In at 2.29 Å (6 O), In at 2.33 Å (6 O)", "Bader_charge_e": -1.25, "electron's_potential_energy_over_the_mean_at_O_eV": -0.34}, "from_the_chosen_site_Å": 5.48, "film's_change": {"furthest_move": "O by 2.55 Å", "move_over_0.5_Å": "8 O, 3 Zn and 1 In", "bonds_broken": "5 In–O and 4 Zn–O", "bonds_made": "4 In–O, 1 Ga–O and 2 Zn–O"}, "atoms_within_3.5_Å_xyz": "O -0.61 -1.61 0.91; In -1.67 -1.04 -0.78; In 1.62 -1.53 0.90; O 1.23 0.19 2.11; O -1.86 1.04 -1.22; O 0.66 0.46 -2.56; In -0.69 0.73 2.49; Zn 1.47 1.85 -1.52; O -1.08 2.42 1.35; O 2.65 -1.42 -0.98; O 0.10 -2.58 -1.96; Zn -1.19 2.89 -1.36", "formation_energy_eV": {"r²SCAN": 2.24, "HSE06": 2.45, "DD-PBE0": 3.17, "HISS": 3.51, "HSE06, relaxed": 2.48}, "of_which_the_images'_correction_in_r²SCAN_eV": 0.25, "formation_energy_at_the_chosen_site,_before_it_settles_eV": {"r²SCAN": 3.25, "HSE06": 3.44, "DD-PBE0": 4.15, "HISS": 4.43, "HSE06, relaxed": 3.52}}, {"charge": "+1", "starting_structures": "5, of which 2 gave electrons to the conduction band", "trapped_electrons": {"of_the_highest_filled_level": "Ga with 4 O has 19% (and gains 0.35 e), In with 5 O has 6% (and gains 0.14 e), In with 5 O has 4% (and gains 0.10 e)", "closest_of_those_metals": "Ga–In at 3.08 Å, against 2.97 in the perfect film"}, "film's_change": {"furthest_move": "Zn by 1.08 Å", "move_over_0.5_Å": "1 Zn", "bonds_broken": "1 Zn–O", "bonds_made": "1 Zn–O"}, "trapped_electrons'_Kohn–Sham_level_eV": {"r²SCAN": -0.14, "HSE06": -0.49, "DD-PBE0": -1.17, "HISS": -0.87, "HSE06, relaxed": -0.73}, "formation_energy_eV": {"r²SCAN": 3.98, "HSE06": 4.02, "DD-PBE0": 4.41, "HISS": 4.85, "HSE06, relaxed": 4.04}, "of_which_the_images'_correction_in_r²SCAN_eV": 0.13}, {"charge": "0", "starting_structures": "39", "trapped_electrons": {"of_the_highest_filled_level": "Ga with 3 O has 21% (and gains 0.66 e), In with 4 O has 16% (and gains 0.42 e)", "closest_of_those_metals": "Ga–In at 2.72 Å, against 4.22 in the perfect film"}, "film's_change": {"furthest_move": "Ga by 1.16 Å", "move_over_0.5_Å": "1 Ga, 1 Zn and 1 In", "bonds_broken": "1 Zn–O", "bonds_made": "1 Zn–O"}, "atoms_within_3.5_Å_xyz": "In 0.56 -2.27 0.18; In 0.89 2.17 0.64; Zn -2.23 -0.29 1.13; O -1.39 -1.99 0.76; O 1.64 0.75 2.04; O 0.04 2.47 -1.28; O 2.40 -1.41 -0.35; O -1.65 -0.23 -2.34; O -2.77 1.11 -0.01; Ga -0.69 1.30 -2.64; O -1.06 0.19 2.84; Zn 1.94 -1.09 -2.27; Ga 0.65 -0.38 3.09; O 1.31 -1.91 2.20; O 1.12 0.55 -2.96; Zn 2.83 -0.79 1.40; O 2.60 1.85 -0.75; O 0.49 -2.49 -2.13; O -0.81 3.04 1.52", "trapped_electrons'_Kohn–Sham_level_eV": {"r²SCAN": -0.61, "HSE06": -1.21, "DD-PBE0": -1.94, "HISS": -1.75, "HSE06, relaxed": -1.27}, "formation_energy_eV": {"r²SCAN": 3.97, "HSE06": 3.76, "DD-PBE0": 3.79, "HISS": 4.14, "HSE06, relaxed": 3.75}, "a_lower_form_one_hop_away": {"hop": "the vacancy moves", "barrier_in_r²SCAN_eV": 0.88, "formation_energy_eV": {"r²SCAN": 3.62, "HSE06": 3.45, "DD-PBE0": 3.48, "HISS": 3.8, "HSE06, relaxed": 3.43}}}], "level_(+2/0)_from_the_conduction_edge_eV": {"r²SCAN": 0.87, "HSE06": 0.65, "DD-PBE0": 0.31, "HISS": 0.32, "HSE06, relaxed": 0.64}, "that_level_with_the_lower_forms_one_hop_away_eV": {"r²SCAN": 0.69, "HSE06": 0.5, "DD-PBE0": 0.15, "HISS": 0.15, "HSE06, relaxed": 0.48}, "stable_charge_at_the_conduction_edge,_before_any_hop": {"r²SCAN": "+2", "HSE06": "+2", "DD-PBE0": "+2", "HISS": "+2", "HSE06, relaxed": "+2"}, "those_methods_agree_on_it": true, "levels_with_every_charge_at_the_chosen_site_eV": {"(+2/0)": {"r²SCAN": 0.36, "HSE06": 0.16, "DD-PBE0": -0.18, "HISS": -0.14, "HSE06, relaxed": 0.11}, "(+2/+1)": {"r²SCAN": 0.73, "HSE06": 0.58, "DD-PBE0": 0.26, "HISS": 0.42, "HSE06, relaxed": 0.52}, "(+1/0)": {"r²SCAN": -0.01, "HSE06": -0.26, "DD-PBE0": -0.62, "HISS": -0.7, "HSE06, relaxed": -0.29}}, "correlation_energy_U_there,_the_second_electron's_level_less_the_first's_eV": {"r²SCAN": -0.74, "HSE06": -0.84, "DD-PBE0": -0.88, "HISS": -1.12, "HSE06, relaxed": -0.81}, "notes": ["At charge +2, the film doesn't go back once the defect is undone, but in r²SCAN stays 0.18 eV over where it began.", "At charge +1, in r²SCAN and HSE06, the highest filled level lies over the conduction edge or within 0.6 eV of it, so in a larger cell the band may take its electrons."], "note_on_the_runs": "A run of rough relaxations has up to four, with the time of all and the steps of the longest.", "run_times": ["rough r²SCAN relaxations of a search, in our DFT code, 22 runs (161 to 162 atoms): 36 to 316 s each on 8 vCPUs (AMD EPYC).", "relaxations with a learned potential, and not DFT, 2 runs (161 atoms): 8 to 9 s each on one shared H100.", "rough r²SCAN relaxations of a search, in our DFT code, 19 runs (161 to 162 atoms): 121 to 2,536 s each on 4 vCPUs (AMD EPYC, Intel Xeon).", "r²SCAN relaxation and single point, in our DFT code, 7 runs (161 to 162 atoms): 176 to 1,463 s each on 8 vCPUs (AMD EPYC, Intel Xeon).", "single points in HSE06, DD-PBE0, HISS, with the search for lower states, in our DFT code, 4 runs (161 atoms): 39 to 91 s each on one H100.", "HSE06 relaxation and single point, in our DFT code, 4 runs (161 atoms): 24 to 37 s each on one H100.", "the molecule O₂ in each method, in our DFT code (2 atoms): 46 s on one H200.", "r²SCAN force constants by finite differences, in our DFT code (162 atoms): 205 s on 8 vCPUs (Intel Xeon).", "single points in HSE06, DD-PBE0, HISS, with the search for lower states, in our DFT code (162 atoms): 1,589 s on 16 vCPUs (Intel Xeon).", "HSE06 relaxation and single point, in our DFT code (162 atoms): 527 s on 16 vCPUs (Intel Xeon).", "single points in r²SCAN, HSE06, DD-PBE0, HISS, with the search for lower states, in our DFT code (162 atoms): 7,338 s on 32 vCPUs (Intel Xeon).", "single points in HSE06, with the search for lower states, in our DFT code (162 atoms): 39 s on one H100."]}